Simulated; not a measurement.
{"formula": "Na2CaMgSb2", "space_group": "Pmc2_1", "property": "effective masses", "method": {"name": "r²SCAN+rVV10 without spin–orbit coupling or phonons, as the bare bands' conductivity masses, averaged over each edge's carriers at 300 K", "program": "The DFT code and BoltzTraP2 26.3.1", "known_error": "In our tests against HSE06 with spin–orbit coupling, r²SCAN's mean masses were 8% off for the electrons of 12 semiconductors and 13% off for the holes of nine, which were mostly too light."}, "notes": ["A carrier's mass is the harmonic mean over directions.", "The distance to the next band is the least at one k-point, among the states within 0.1 eV of the edge.", "Spin–orbit coupling on its heavy atoms can change the masses markedly.", "Coordinates of k are in the reciprocal axes of the conventional cell.", "The remaining notes are on the crystal's structure and ground state.", "The gap in r²SCAN+rVV10 is typically 20 to 30% too narrow, by our tests.", "With spin–orbit coupling a gap in r²SCAN+rVV10 is usually too narrow, so it needn't be nearer the real one than the gap without."], "structure": {"cell": {"a": 4.706, "b": 9.037, "c": 7.773}, "sites": [["Na", "2a", 0, 0.1656, 0], ["Na", "2b", 0.5, 0.0827, 0.3184], ["Ca", "2a", 0, 0.4437, 0.3605], ["Mg", "2b", 0.5, 0.3129, 0.7021], ["Sb", "2a", 0, 0.1629, 0.601], ["Sb", "2b", 0.5, 0.3819, 0.0749]], "relaxed_in": "r²SCAN+rVV10", "starting_structure": "a calculated one, made by putting other elements into a structure from the Materials Project or the Crystallography Open Database and relaxing it with the learned potential PET-OMat"}, "values": {"electron_mass_mₑ": 0.69, "electron_masses_by_direction_mₑ": {"along b": 0.41, "along a": 0.72, "along c": 2.0}, "electron_density_of_states_mass_mₑ": 0.93, "effective_density_of_conduction_states_at_300_K_per_cm3": 2.2e+19, "conduction_bottom_at": "zone-boundary point k = (0.5, 0.5, 0)", "distance_to_the_next_conduction_band_eV": 0.28, "hole_mass_mₑ": 0.41, "hole_masses_by_direction_mₑ": {"along c": 0.18, "along b": 0.82, "along a": 1.7}, "hole_density_of_states_mass_mₑ": 0.69, "effective_density_of_valence_states_at_300_K_per_cm3": 1.5e+19, "valence_top_at": "Γ", "distance_to_the_next_valence_band_eV": 0.11}, "ground_state": {"method": "r²SCAN+rVV10", "program": "dft", "energy_above_hull_meV_per_atom": 0, "magnetic_order": "none"}, "run_times": {"this_property": ["r²SCAN+rVV10 single point with band energies, 6 runs (12 atoms, 45 k-points): from 7 s (bands at 40 k-points) to 49 s (bands at 320 k-points) on 16 vCPUs (Intel Xeon), summing to 2.7 min.", "r²SCAN+rVV10 single point with band energies (12 atoms, 45 k-points, bands at 1 k-point): 15 s on 4 vCPUs (Intel Xeon).", "BoltzTraP2, band interpolation and Boltzmann transport (12 atoms, 5 bands, 697 irreducible k-points): 17 s on 4 vCPUs (AMD EPYC).", "Together these used 45 vCPU-minutes."]}}